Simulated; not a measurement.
{"formula": "Ti3SbN", "space_group": "C2/m", "property": "electric field gradients and quadrupole couplings", "method": {"name": "r²SCAN", "program": "dft", "known_error": "In our tests on 74 crystals, 83 quadrupole couplings of various elements lay typically 10% from the measured ones, and within 25% four times in five, though small ones can be far off."}, "notes": ["The gradients are for atoms at rest. Vzz is the tensor's principal value of largest size. A coupling is the size of eQVzz/h, for the isotope's tabulated quadrupole moment Q (Stone, IAEA, INDC(NDS)-0833, 2021). A site's number counts its element's sites in the structure's order.", "Spin–orbit coupling is left out, which can move the gradients at and beside Sb. In our tests it moved some heavy elements' by next to nothing, and Bi's in Bi₂Se₃ by over half."], "caution": "Some of these results are doubtful; see the notes after them.", "values": {"sites": {"Ti1": {"Vzz_1e21_V_per_m2": -3.76, "asymmetry": 0.77, "isotope": "49Ti", "quadrupole_coupling_size_MHz": 22.4, "highest_NQR_line_MHz": 4.51}, "Ti2": {"Vzz_1e21_V_per_m2": -3.17, "asymmetry": 0.5, "isotope": "49Ti", "quadrupole_coupling_size_MHz": 19.0, "highest_NQR_line_MHz": 3.95}, "Ti3": {"Vzz_1e21_V_per_m2": -6.83, "asymmetry": 0.35, "isotope": "49Ti", "quadrupole_coupling_size_MHz": 40.8, "highest_NQR_line_MHz": 8.62}, "Sb": {"Vzz_1e21_V_per_m2": 8.36, "asymmetry": 0.64, "Vzz_axis": "at 84° to its shortest bond (to Ti)", "isotope": "121Sb", "quadrupole_coupling_size_MHz": 110, "highest_NQR_line_MHz": 30.8}, "N": {"Vzz_1e21_V_per_m2": -1.28, "asymmetry": 0.25, "isotope": "14N", "quadrupole_coupling_size_MHz": 0.631, "highest_NQR_line_MHz": 0.513}}}, "structure": {"cell": {"a": 9.872, "b": 4.05, "c": 8.432, "beta": 115.84}, "sites": [["Ti", "4i", 0.1166, 0, 0.1768], ["Ti", "4i", 0.1315, 0, 0.6841], ["Ti", "4i", 0.3533, 0, 0.0539], ["Sb", "4i", 0.393, 0, 0.5894], ["N", "4i", 0.1203, 0, 0.9326]], "relaxed_in": "r²SCAN", "starting_structure": "a calculated one from the Alexandria database"}, "ground_state": {"method": "r²SCAN", "program": "dft", "energy_above_hull_meV_per_atom": 102, "magnetic_order": "none"}, "notes_on_the_results": {"notes": ["By Löwdin's projections, Sb's p orbital along the axis of Vzz holds 1.18 electrons, and the two across it 1.28 each on average. These counts move charge from anions to cations, so they compare only between sites with like neighbours, and to about 0.03 electron. In our tests an imbalance of under 0.2 electron followed the gradient poorly.", "At Ti1, Ti2, Ti3 and N, a coarser mesh of k-points may change the gradient by up to a quarter, or by 0.04 × 10²¹ V/m² where it is small.", "The remaining notes are on the crystal's structure and ground state.", "Another structure of this formula, one from Alexandria in space group Cmcm, lies 89 meV per atom below the crystal."]}, "run_times": {"this_property": ["r²SCAN single point with electric field gradients, 2 runs (10 atoms): 27 s (1,344 k-points) and 45 s (2,916 k-points) on 16 vCPUs (Intel Xeon).", "r²SCAN single point (10 atoms, 675 k-points): 16 s on 16 vCPUs (AMD EPYC).", "Together these used 23 vCPU-minutes."]}}